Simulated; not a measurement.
{"formula": "NaLiY2F8", "space_group": "Cmcm", "property": "lattice thermal conductivity", "of": {"temperature_K": 300}, "method": {"name": "harmonic phonons by finite displacements in r²SCAN", "program": "Our DFT code for the forces and phonopy 4.13 for the interpolation, with our own scripts for the force constants and sums", "known_error": "In our tests of r²SCAN, 11 of 136 crystals with a measured structure had an imaginary mode, and in 7 crystals whose lowest mode was at 20i to 73i cm⁻¹, VASP's lay within 9 cm⁻¹ of it."}, "notes": ["Wavevectors q are in the reciprocal axes of the conventional cell.", "The remaining notes are on the crystal's structure and ground state.", "The gap of a halide in r²SCAN is typically 25 to 35% too narrow, by our tests."], "caution": "Some of these results are doubtful; see the notes after them.", "values": {"conductivity_W_per_m_K": null}, "structure": {"cell": {"a": 10.447, "b": 8.275, "c": 7.017}, "sites": [["Na", "4c", 0, 0.3388, 0.25], ["Li", "4a", 0, 0, 0], ["Y", "8g", 0.1864, 0.7358, 0.25], ["F", "4c", 0, 0.6067, 0.25], ["F", "4c", 0, 0.913, 0.25], ["F", "8g", 0.2175, 0.4712, 0.25], ["F", "16h", 0.1371, 0.1996, 0.0514]], "relaxed_in": "r²SCAN", "starting_structure": "a measured one from the Crystallography Open Database"}, "ground_state": {"method": "r²SCAN", "program": "our DFT code", "energy_above_hull_meV_per_atom": 15, "magnetic_order": "none"}, "notes_on_the_results": {"notes": ["No conductivity was calculated, since the Boltzmann equation needs every phonon to be real.", "There are imaginary modes at 4 of the 6 wavevectors that were calculated. The lowest calculated mode is 54i cm⁻¹ at the zone-boundary point q = (1, 0, 0). It has 95% of its kinetic energy on F, and moves the atoms mostly along c. F moves furthest. So the crystal would distort at 0 K, unless zero-point motion prevents it. Heat can make such a structure stable, which harmonic phonons can't show."]}, "run_times": {"this_property": ["Our DFT code, r²SCAN single point (24 atoms, 4×4×4 k-mesh): 20 s on 4 vCPUs (AMD EPYC).", "Our DFT code, r²SCAN single point, 97 runs: from 11 s (24 atoms, 4×4×4 k-mesh) to 44 s (48 atoms, 32 k-points) on 16 vCPUs, summing to 38 min.", "Our DFT code, r²SCAN DFPT permittivity and Born charges with their ground state (24 atoms, 36 k-points, further k-points of its own for the field's response): 12 s on 16 vCPUs (Intel Xeon).", "phonopy, phonon spectrum and thermal properties from given force constants (24 atoms): 5 s on 4 vCPUs (AMD EPYC).", "phonopy, phonon density of states from given force constants (24 atoms): 2 s on 4 vCPUs (AMD EPYC).", "Together these used 10 vCPU-hours."]}}